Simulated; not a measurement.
{"formula": "Pt7Al3", "space_group": "C2/m", "property": "relaxed structure and formation energy", "method": {"name": "r²SCAN", "program": "our DFT code", "known_error": "On alloys and other crystals with few anions or none in our tests, it missed measured formation enthalpies by 0.05 eV per atom and volumes by 1.5% on average. Its competing phases and elements may have used any of our builds. Put on one zero, their energies agreed within 0.13 meV per atom in nine of ten, but about one magnetic run in fifty ended in another state."}, "notes": ["A learned potential took the relaxation's first steps, and DFT finished it. No distortion of lower symmetry was looked for, except any that an order of spins or orbitals brings, so the crystal may be unstable against one.", "The values with spin–orbit coupling rest on a further run, with no atom moved. All the others leave it out. In our tests on six compounds, our DFT code and VASP differed by 0.01 eV per atom on average in the coupling's effect on the formation energy.", "The hull is built from a list of measured and predicted phases of these elements, in the same method. Most of those were relaxed by a learned potential and then loosely by DFT, which in a few left the potential's cell as it was.", "In our tests the cohesive energies of 22 transition metals missed by 0.4 eV per atom on average, and a compound carries its elements' errors in proportion.", "The states at the Fermi level are averaged over about 0.1 eV.", "A label such as Pt1 counts that element's sites, in the structure's order.", "The formation energy is relative to fcc Pt and fcc Al.", "Our list of phases has no other structure of this formula, so none was compared."], "values": {"formation_energy_eV_per_atom": -0.815, "energy_above_hull_meV_per_atom": 23, "cohesive_energy_eV_per_atom": 5.87, "band_gap_eV": 0.0, "states_at_fermi_level_per_eV_per_atom": 0.37, "unenhanced_sommerfeld_coefficient_mJ_per_K2_per_mol_of_atoms": 0.88, "density_g_per_cm3": 16.34, "volume_Å3_per_atom": 14.7, "magnetic_order": "none", "formation_energy_with_spin_orbit_eV_per_atom": -0.779, "band_gap_with_spin_orbit_eV": 0.0, "states_at_fermi_level_with_spin_orbit_per_eV_per_atom": 0.4, "dimensions_of_bonding": 3, "is_polar": false, "nearest_neighbours_Å": {"Pt–Al": 2.54}, "neighbours": {"Pt1": "4 Al (2 at 2.59 and 2 at 2.71 Å) and 8 Pt (4 at 2.82 and 4 at 2.84 Å) [cuboctahedron]", "Pt2": "5 Al at 2.55 to 2.84 Å and 8 Pt at 2.83 to 3.03 Å", "Pt3": "5 Al (2 at 2.54, 1 at 2.58 and 2 at 3.10 Å) and 8 Pt at 2.76 to 3.03 Å", "Pt4": "4 Al (2 at 2.54 and 2 at 2.92 Å) and 9 Pt at 2.76 to 3.04 Å", "Al1": "12 Pt at 2.54 to 3.10 Å [distorted cuboctahedron]", "Al2": "10 Pt at 2.54 to 2.92 Å"}, "shortest_distances_of_other_pairs_Å": {"Al–Al": 3.24}, "lowest_mixture_of_other_formulas": [{"formula": "Pt2Al", "space_group": "Pmma", "share_of_atoms": 0.6, "formation_energy_eV_per_atom": -0.906, "structure_is_from": "the Materials Project"}, {"formula": "Pt3Al", "space_group": "P4/mbm", "share_of_atoms": 0.4, "formation_energy_eV_per_atom": -0.736, "structure_is_from": "the Materials Project"}], "energy_above_that_mixture_meV_per_atom": 23}, "structure": {"cell": {"a": 13.775, "b": 4.06, "c": 5.42, "beta": 104.15}, "sites": [["Pt", "2a", 0, 0, 0], ["Pt", "4i", 0.2083, 0, 0.6376], ["Pt", "4i", 0.3765, 0, 0.1171], ["Pt", "4i", 0.418, 0, 0.6432], ["Al", "2c", 0, 0, 0.5], ["Al", "4i", 0.1932, 0, 0.1505]], "relaxed_in": "r²SCAN", "before_relaxation": {"source": "a calculated one from the Alexandria database", "space_group": "C2/m", "cell": {"a": 13.891, "b": 4.089, "c": 5.464, "beta": 104.18}, "sites": [["Pt", "2a", 0, 0, 0], ["Pt", "4i", 0.2082, 0, 0.6373], ["Pt", "4i", 0.3768, 0, 0.1185], ["Pt", "4i", 0.4177, 0, 0.6438], ["Al", "2c", 0, 0, 0.5], ["Al", "4i", 0.1929, 0, 0.1505]]}}, "notes_on_the_results": {"notes": ["The relaxed crystal is itself among the listed phases, one from Alexandria.", "No lower state came from starting with parallel spins."]}, "run_times": {"relaxation_and_ground_state": ["The learned potential PET-MAD, first guess at the structure, which DFT may not use (10 atoms): 10 s on 4 vCPUs (AMD EPYC).", "Our DFT code, r²SCAN single point, 2 runs (10 atoms): 10 s (72 k-points, spin-polarised) and 11 s (243 k-points, light settings) on 4 vCPUs (AMD EPYC).", "Our DFT code, r²SCAN single point, 3 runs (10 atoms): from 6 s (243 k-points, spin-polarised, light settings) to 11 s (648 k-points) on 16 vCPUs (AMD EPYC), summing to 24 s.", "Our DFT code, r²SCAN relaxation, 2 runs (10 atoms): 11 s (648 k-points, 4 steps) and 14 s (280 k-points, 6 steps) on 16 vCPUs (AMD EPYC).", "Our DFT code, r²SCAN single point with band energies (10 atoms, 360 k-points, bands at 431 k-points): 14 s on 16 vCPUs (AMD EPYC).", "Our DFT code, r²SCAN single point with density of states (10 atoms, 144 k-points, 1,152-point k-mesh for the density of states): 12 s on 16 vCPUs (AMD EPYC).", "Our DFT code, r²SCAN+SOC single point with density of states (10 atoms, 144 k-points, 1,152-point k-mesh for the density of states): 33 s on 16 vCPUs (AMD EPYC).", "Together these used 31 vCPU-minutes."]}}